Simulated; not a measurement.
{"formula": "MnP2S6", "space_group": "R3", "property": "orbital make-up of the electronic states", "method": {"name": "r²SCAN+rVV10, with Löwdin's projections of the states", "program": "our DFT code", "known_error": "In our tests on 61 crystals, our DFT code and VASP agreed within 0.05 eV on a centre and 1 point on a share nine times in ten, but another choice of orbitals often changes a share by 10 to 60% of itself, and typically moves a centre by 0.1 eV, or by 0.3 for an early metal's d and 0.7 for a metal's p."}, "notes": ["Our DFT code projects the states on free atoms' orbitals, made orthogonal by Löwdin's method, and our own script averages over energy, so counts and shares are approximate.", "A shell's centre is the mean energy of the middle 80% of its filled states, over all its element's atoms, and its marks are the means around their 10% and 90% points. Its count includes its share of the bonds, so a formally empty shell has one too.", "Energies are from the valence-band top, and states are counted down to −12 eV, or −17 for P 3p and S 3p. A shell may have gaps between its marks, so its centre is a mean and needn't be a level. Weight in a distant band can pull a mark far out, and the centre too.", "The shares of the highest filled and the lowest empty state are means over any states that are degenerate with them. Those within 0.3 eV can differ, since a flatter band nearby can outweigh that state.", "The rest of the states lies in shells that aren't named, such as most elements' outer s, or in no orbital, as between the atoms. Most metals' empty p shells aren't projected on, so their neighbours' counts and shares take in part of that weight.", "The remaining notes are on the crystal's structure and ground state.", "Without a U, the gap in r²SCAN+rVV10 of a compound with moments on an open d shell can be several times too narrow.", "r²SCAN+rVV10 can choose the wrong magnetic order, or give one to a crystal that really has none."], "structure": {"cell": {"a": 5.838, "c": 19.086}, "sites": [["Mn", "3a", 0, 0, 0], ["P", "3a", 0, 0, 0.2766], ["P", "3a", 0, 0, 0.3893], ["S", "9b", 0.0111, 0.3157, 0.0817], ["S", "9b", 0.0101, 0.6953, 0.9182]], "relaxed_in": "r²SCAN+rVV10", "starting_structure": "a calculated one from the Alexandria database"}, "values": {"filled_shells": {"Mn 3d": {"electrons_per_atom": 5.3, "centre_eV": -3.19, "lower_mark_eV": -4.8, "upper_mark_eV": -1.4}, "P 3p": {"electrons_per_atom": 2.9, "centre_eV": null, "lower_mark_eV": null, "upper_mark_eV": -2.3}, "S 3p": {"electrons_per_atom": 4.5, "centre_eV": -2.64, "lower_mark_eV": -6.3, "upper_mark_eV": -0.6}}, "shares_within_0.3_eV_of_the_valence_band_top_percent": {"S 3p": 90, "P 3p": 3, "Mn 3d": 2, "the rest": 4}, "shares_within_0.3_eV_of_the_conduction_band_bottom_percent": {"S 3p": 61, "Mn 3d": 29, "P 3p": 4, "the rest": 5}, "shares_of_the_highest_filled_state_percent": {"S 3p": 94, "P 3p": 2, "Mn 3d": 1, "the rest": 3}, "shares_of_the_lowest_empty_state_percent": {"S 3p": 59, "Mn 3d": 31, "P 3p": 4, "the rest": 6}, "other_spins_edge_below_the_valence_band_top_eV": 0.02, "other_spins_edge_above_the_conduction_band_bottom_eV": 0.7, "top_and_bottom_have_opposite_spins": false}, "ground_state": {"method": "r²SCAN+rVV10", "program": "our DFT code", "energy_above_hull_meV_per_atom": 41, "magnetic_order": "ferromagnetic"}, "notes_on_the_results": {"notes": ["Part of P 3p lies far down, among the s bands, which pull its lower mark down to −13.4 eV, and can pull its centre too, which comes out at −7.31 eV, so neither is given as a value."]}, "run_times": {"this_property": ["Our DFT code, r²SCAN+rVV10 single point with density of states (9 atoms, 6×6×6 k-mesh, 12×12×12 k-mesh for the density of states, spin-polarised): 58 s on 16 vCPUs (AMD EPYC)."]}}